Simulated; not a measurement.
{"formula": "Sr3Rh8B6", "space_group": "Fmmm", "property": "Seebeck coefficient against doping and temperature", "of": {"carriers": "electrons"}, "method": {"name": "Boltzmann equation at a constant relaxation time, on r²SCAN's bands with spin–orbit coupling", "program": "The DFT code and BoltzTraP2 26.3.1", "known_error": "In our tests on six undoped semimetals at 300 K, it had the wrong sign in four, and missed the measured coefficients by 9 to 177 μV/K. In later tests with the DFT code on ScAs and WSi₂, whose bands overlap by over 1 eV, it had the right signs, and missed their small coefficients by up to 7 μV/K. Our only test on a doped crystal whose bands overlap by over 0.1 eV in r²SCAN was Cu₃SbSe₄, which is really a semiconductor, and there it missed measured coefficients by up to 340 μV/K. Our checks add no k-points between the lines that a note describes, so a value can occasionally be off by several times what they show, above all where many bands cross near an edge, as in a supercell."}, "notes": ["Each mass is that of one parabolic band with as many electrons and the same conductivity or Seebeck coefficient. Those are of the electrons alone, and count the undoped crystal's own among them.", "The values without an axis are for grains of all orientations side by side.", "While one sign of carrier conducts, the coefficient depends on how the relaxation time changes with energy, and not on its length. The second set of values has scattering in proportion to the density of states, which in doped crystals missed measurements by more, nearly always falling short, and sometimes had the wrong sign. Among undoped semimetals it had the measured sign in CoSi, NbP, NbAs, TaAs and ScAs, but on r²SCAN's bands not in Fe₂VAl.", "Doping only moves the Fermi level in the static crystal's bands, which is crude at 10²¹ per cm³. Phonon drag and polarons are left out, and whether the crystal can be so doped or so heated isn't calculated."], "caution": "Some of these results are doubtful; see the notes after them.", "structure": {"cell": {"a": 5.578, "b": 9.961, "c": 17.099}, "sites": [["Sr", "4a", 0, 0, 0], ["Sr", "8i", 0, 0, 0.1833], ["Rh", "8f", 0.25, 0.25, 0.25], ["Rh", "8i", 0, 0, 0.4132], ["Rh", "16j", 0.25, 0.25, 0.0842], ["B", "8h", 0, 0.3358, 0], ["B", "16m", 0, 0.1655, 0.331]], "relaxed_in": "r²SCAN", "starting_structure": "a measured one from the Crystallography Open Database"}, "values": {"net_doping_per_cm3": [1e+18, 1e+19, 1e+20, 1e+21], "seebeck_coefficient_microvolt_per_K": {"300 K": [3, 3, 3, 6], "600 K": [3, 3, 3, 7], "900 K": [3, 3, 3, 8]}, "seebeck_coefficient_with_scattering_by_density_of_states_microvolt_per_K": {"300 K": [-3, -3, -2, 2], "600 K": [-11, -11, -10, -6], "900 K": [-15, -15, -15, -10]}, "seebeck_coefficient_by_axis_microvolt_per_K": {"a": {"300 K": [0, 0, 0, -1], "600 K": [-2, -2, -2, 0], "900 K": [-2, -2, -1, 2]}, "b": {"300 K": [4, 4, 4, 4], "600 K": [-1, -1, 0, 2], "900 K": [-5, -5, -4, 0]}, "c": {"300 K": [5, 6, 7, 18], "600 K": [13, 13, 14, 24], "900 K": [17, 17, 18, 27]}}, "conductivity_over_relaxation_time_1e18_per_ohm_m_s": {"300 K": [210, 210, 210, 200], "600 K": [200, 200, 200, 200], "900 K": [200, 200, 200, 190]}, "conductivity_over_relaxation_time_by_axis_1e18_per_ohm_m_s": {"a": {"300 K": [230, 230, 230, 230], "600 K": [230, 230, 230, 230], "900 K": [230, 230, 230, 230]}, "b": {"300 K": [200, 200, 200, 190], "600 K": [200, 200, 200, 190], "900 K": [190, 190, 190, 190]}, "c": {"300 K": [200, 200, 200, 180], "600 K": [180, 180, 180, 170], "900 K": [170, 170, 170, 160]}}, "undoped_seebeck_coefficient_microvolt_per_K": {"300 K": 3, "600 K": 3, "900 K": 3}, "undoped_seebeck_coefficient_with_scattering_by_density_of_states_microvolt_per_K": {"300 K": -3, "600 K": -11, "900 K": -15}, "undoped_seebeck_coefficient_by_axis_microvolt_per_K": {"a": {"300 K": 0, "600 K": -2, "900 K": -2}, "b": {"300 K": 4, "600 K": -1, "900 K": -5}, "c": {"300 K": 5, "600 K": 13, "900 K": 17}}, "undoped_conductivity_over_relaxation_time_1e18_per_ohm_m_s": {"300 K": 210, "600 K": 200, "900 K": 200}, "undoped_conductivity_over_relaxation_time_by_axis_1e18_per_ohm_m_s": {"a": {"300 K": 230, "600 K": 230, "900 K": 230}, "b": {"300 K": 200, "600 K": 200, "900 K": 190}, "c": {"300 K": 200, "600 K": 180, "900 K": 170}}, "undoped_carriers_of_each_sign_per_cm3": {"300 K": 1.8e+21, "600 K": 1.9e+21, "900 K": 2.1e+21}, "fermi_level_above_the_conduction_band_bottom_eV": {"300 K": [0.31, 0.31, 0.31, 0.36], "600 K": [0.31, 0.31, 0.31, 0.36], "900 K": [0.31, 0.32, 0.32, 0.37]}, "conductivity_mass_in_electron_masses": {"300 K": [0.6, 0.6, 0.6, 0.64], "600 K": [0.64, 0.64, 0.64, 0.68], "900 K": [0.69, 0.69, 0.69, 0.74]}, "seebeck_mass_in_electron_masses": {"300 K": [1.3, 1.3, 1.3, 1.2], "600 K": [1.3, 1.3, 1.3, 1.2], "900 K": [1.2, 1.2, 1.2, 1.1]}, "overlap_of_these_bands_eV": 0.78}, "ground_state": {"method": "r²SCAN", "program": "dft", "energy_above_hull_meV_per_atom": 0, "magnetic_order": "none"}, "notes_on_the_results": {"notes": ["The undoped crystal's own electrons and holes change the coefficient by 10 μV/K or more up to 10²¹ per cm³ at 300 K, up to 10²¹ at 600 K and up to 10²¹ at 900 K, and the second set's often at heavier doping and lower temperature too. Those values, of which some even have their sign reversed, hang on the overlap, and on giving electrons and holes the same relaxation time. r²SCAN can close a real gap.", "The bands have an overlap of 0.78 eV, against an overlap of 0.78 eV without spin–orbit coupling. A narrow gap or an overlap can change much with the method, and these results with it.", "Within 0.3 eV of their bottom, the conduction bands have minima at a point near k = (0.3, 0.87, 0.65) (2 valleys). Here k is in the reciprocal axes of the conventional cell. Valleys with a barrier of under 15 meV between them count as one. Where two bands cross, the interpolation can make the crossing look like a valley.", "The sums count the calculated bands' states within 1.2 eV of the band edges, with BoltzTraP2's limit on the Fermi function's argument (fd._FD_XMAX) set to 60. For the second set, our script finds the mean squared velocity at each energy in bins of 0.005 meV, on up to eight randomly shifted k-meshes.", "BoltzTraP2 interpolated the bands from 1,944 k-points that symmetry leaves distinct, and misses further points in and around the overlap by about 4 meV. The crystal's lattice planes lie up to 8.5 Å apart, so each k-point near a band edge was put on a line of 16 across the zone, at right angles to those planes. As a check, the sums were repeated with lines of half as many, and with a Fourier series that is smoother from one line to the next, and on a coarser mesh of the interpolated bands, each time with other random shifts. That changes the given tables of Seebeck coefficients and conductivities by 4% or less, with a coefficient's size taken as at least 86 μV/K and at most 500.", "If the real crystal has a gap, even HSE06 may leave it too narrow or closed, since the structure was relaxed without one, which can move the bonds that set it.", "The undoped values hang on the overlap, and the coefficient above all on the assumption that electrons and holes have the same relaxation time. At 300, 600 and 900 K the two sets disagree even in its sign, so the bands alone don't settle it.", "No doping that was calculated gives the coefficient the carriers' own sign, so they have no power factor."]}, "run_times": {"this_property": ["r²SCAN+SOC single point with band energies, 13 runs (17 atoms, 240 k-points): from 46 s (bands at 44 k-points) to 5.0 min (bands at 195 k-points) on 16 vCPUs, summing to 33 min.", "BoltzTraP2, band interpolation and Boltzmann transport, 4 runs (17 atoms, 19 bands): from 65 s to 2.3 min (both of those: 1,944 irreducible k-points) on 4 vCPUs (AMD EPYC), summing to 6.8 min.", "BoltzTraP2, band interpolation and search for valleys (17 atoms, 19 bands, 779 irreducible k-points): 18 s on 4 vCPUs (Intel Xeon).", "Together these used 9.2 vCPU-hours."]}}